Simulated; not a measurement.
{"formula": "NiO", "space_group": "Fm-3m", "property": "relaxed structure and ground state", "method": {"name": "rVV10", "program": "VASP 6.6.1", "in_general": "The crystal is relaxed with density functional theory in VASP, a plane-wave PAW code, using rVV10, a nonlocal van der Waals functional, with spin. DFT starts from a learned potential's guess (PET-MAD or PET-OMat) where that lies near the starting structure, and from the starting structure too where the guess goes far. A few collinear magnetic orders are tried wherever a moment survives, and the relaxation keeps the starting symmetry unless such an order lowers it. All this is at 0 K, for perfectly ordered crystals, without zero-point energy, spin–orbit coupling or a Hubbard U. VASP gives the energies, forces and stresses, and our own optimiser moves the atoms and the cell, with the stress corrected for the finite cutoff.", "caveats": ["This functional's exchange is a GGA's, which makes a magnetic insulator's gap far too narrow, or closes it. In our test rev-vdW-DF2 gave NiCl₂ 1.0 eV, where HSE06 gave 4.2."]}, "notes": ["This functional's exchange is a GGA's, which makes a magnetic insulator's gap far too narrow, or closes it. In our test rev-vdW-DF2 gave NiCl₂ 1.0 eV, where HSE06 gave 4.2."], "structure": {"cell": {"a": 4.224}, "sites": [["Ni", "4a", 0, 0, 0], ["O", "4b", 0.5, 0.5, 0.5]], "relaxed_in": "rVV10", "starting_structure": "a measured one from the Crystallography Open Database", "before_relaxation": {"space_group": "Fm-3m", "cell": {"a": 4.177}, "sites": [["Ni", "4a", 0, 0, 0], ["O", "4b", 0.5, 0.5, 0.5]]}}, "values": {"volume_Å3_per_atom": 9.42, "density_g_per_cm3": 6.58, "formation_energy_eV_per_atom": -0.831, "band_gap_eV": 1.01, "least_direct_gap_eV": 1.22, "magnetic_order": "antiferromagnetic", "net_spin_moment_μB_per_formula_unit": 0.0, "largest_atomic_spin_moment_μB": 1.39}, "measured": ["Measured at an unlisted temperature: a = 4.177 Å (Malingowski et al., Inorganic Chemistry, 2012; COD 4329325). The relaxed volume is 3.4% larger."], "notes_on_the_results": {"notes": ["Relaxed NiO: space group Fm-3m, 2 atoms in the primitive cell, 9.42 Å³ per atom, 6.58 g/cm³", "Neighbours: Ni has 6 O at 2.11 Å [NiO₆ octahedron]. O has 6 Ni at 2.11 Å. The shortest Ni–Ni distance is 2.99 Å.", "Formation energy: −0.831 eV per atom, from ferromagnetic fcc Ni (space group Fm-3m) and O₂ molecules.", "Magnetism: antiferromagnetic, with no net moment. Spins are opposed in half of the Ni–Ni pairs at 2.99 Å and in all at 4.22 Å. The spins form alternating (111) layers, 2.4 Å apart. The pairs that O bridges at over 140° are Ni–O–Ni at 4.22 Å (180°), all opposed. The moments within atomic spheres, whose radii are about 0.4 of each atom's shortest bond and so grow with it, are Ni ±1.39 μB.", "This is the lowest state found from seven collinear starts. On the structure relaxed from parallel spins, rougher runs with fewer k-points give the states these energies in meV per Ni, by the share of Ni–Ni pairs that are opposed: this order (half at 3.01 Å and all at 4.25 Å), −252; 1/4 at 3.01 Å and half at 4.25 Å, −149; 1/3 at 3.01 Å and 1/3 at 4.25 Å, −86; 2/3 at 3.01 Å and 1/3 at 4.25 Å, −69; parallel, 0. With each relaxed and with the full k-points, this state lies 258 meV per Ni below parallel spins. The list leaves out further states, from +30 up. In the list, the states at −86, −69 and 0 are metals.", "This order strains the crystal by up to 0.3%, which is averaged out in the structure above.", "Band gap (rVV10): 1.01 eV, indirect. The least direct gap is 1.22 eV. That is in the zone of the magnetic cell, which is twice as large as the crystal's primitive cell and folds its bands."]}, "run_times": {"this_calculation": ["VASP, rVV10 single point, 12 runs: from 14 s (2 atoms, 1,024 k-points, spin-polarised, light settings) to 74 s (8 atoms, 256 k-points, spin-polarised, light settings) on 16 vCPUs (AMD EPYC), summing to 6.3 min.", "The learned potential PET-OMat, finite-difference Hessian to precondition DFT's relaxation, 3 runs: from 7 s to 9 s (both of those: 2 atoms) on 4 vCPUs, summing to 24 s.", "VASP, rVV10 relaxation, 3 runs (spin-polarised, 3 steps): from 47 s (4 atoms, 108 k-points) to 90 s (2 atoms, 18×18×18 k-mesh) on 16 vCPUs (AMD EPYC), summing to 3.2 min.", "VASP, rVV10 single point with band energies (4 atoms, 500 k-points, bands at 201 k-points, spin-polarised): 61 s on 16 vCPUs (AMD EPYC).", "Together these used 2.8 vCPU-hours."]}}